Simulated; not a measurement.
{"formula": "C5H5Ag2Cl2NS", "space_group": "P2_1/c", "property": "relaxed structure and formation energy", "method": {"name": "r²SCAN+rVV10", "program": "dft", "known_error": "On molecular and organic crystals with hydrogen in our tests, none with a Hubbard U, it put 14 formation energies 0.1 eV per atom below their measured enthalpies, and made volumes 5% too small, on average. Its competing phases and elements may have used any of our builds. Put on one zero, their energies agreed within 0.13 meV per atom in nine of ten, but about one magnetic run in fifty ended in another state."}, "notes": ["The hull is built from a list of measured and predicted phases of these elements, in the same method. Most of those were relaxed by a learned potential and then loosely by DFT, which in a few left the potential's cell as it was.", "In our tests the cohesive energies of 22 transition metals missed by 0.4 eV per atom on average, and a compound carries its elements' errors in proportion.", "The formation energy leaves out zero-point energy, which matters with so much hydrogen, and in our tests those of compounds rich in N–H bonds lay 0.06 to 0.19 eV per atom below their measured enthalpies.", "An organic compound can lie far above the hull and still keep, since its bonds change only over high barriers.", "The groups are judged by their atoms' distances, and leave out bonds to metals.", "A label such as Ag1 counts that element's sites, in the structure's order.", "The formation energy is relative to fcc Ag, graphite, N₂ molecules, H₂ molecules, orthorhombic S₈ and Cl₂ molecules.", "Our list of phases has no other structure of this formula, so none was compared.", "r²SCAN+rVV10 puts Cu's and Ag's filled d levels too high, so such a compound's gap is typically 0.6 to 1.1 eV too narrow, and can close."], "values": {"formation_energy_eV_per_atom": -0.212, "energy_above_hull_meV_per_atom": 170, "cohesive_energy_eV_per_atom": 4.4, "band_gap_eV": 2.02, "gap_is_direct": false, "least_direct_gap_eV": 2.07, "density_g_per_cm3": 3.23, "volume_Å3_per_atom": 12.79, "magnetic_order": "none", "covalent_groups_of_non_metals_per_formula_unit": {"C5H5NS": 1}, "dimensions_of_bonding": 2, "is_polar": false, "nearest_neighbours_Å": {"N–H": 1.03, "C–H": 1.08, "C–C": 1.37, "C–S": 1.73, "H–Cl": 2.22, "Ag–S": 2.46, "Ag–Cl": 2.48}, "neighbours": {"Ag1": "1 S at 2.55 Å, 4 Cl at 2.65 to 3.05 Å and 2 Ag at 2.98 and 3.21 Å", "Ag2": "3 S (1 at 2.46, 1 at 2.87 and 1 at 2.97 Å), 2 Cl at 2.48 and 2.99 Å and 2 Ag at 2.98 and 3.21 Å [1 more Cl at 3.48 Å]", "C1 and C5": "1 H at 1.08 Å, 1 N at 1.35 Å and 1 C at 1.37 Å (N–C–C 120 to 121°)", "C2": "2 C at 1.41 Å (118° apart) and 1 S at 1.73 Å", "C3 and C4": "1 H at 1.08 Å and 2 C at 1.37 to 1.41 Å (C–C–C 119 to 120°)", "N": "1 H at 1.03 Å and 2 C at 1.35 Å (C–N–C 122°)", "H1, H2, H3 and H5": "1 C at 1.08 Å", "H4": "1 N at 1.03 Å, facing 1 Cl at 2.22 Å (N–H···Cl 146°)", "S": "1 C at 1.73 Å and 4 Ag (2 at 2.46 to 2.55 and 2 at 2.87 to 2.97 Å)", "Cl1": "3 Ag (1 at 2.65, 1 at 2.66 and 1 at 2.77 Å)", "Cl2": "1 H at 2.22 Å (bonded to another atom) and 3 Ag (1 at 2.48, 1 at 2.99 and 1 at 3.05 Å)"}, "lowest_mixture_of_other_formulas": [{"formula": "NH4Cl", "space_group": "P-43m", "share_of_atoms": 0.375, "formation_energy_eV_per_atom": -0.706, "structure_is_from": "the Materials Project"}, {"formula": "C", "share_of_atoms": 0.297}, {"formula": "AgCl", "space_group": "Fm-3m", "share_of_atoms": 0.104, "formation_energy_eV_per_atom": -0.673, "structure_is_from": "the Materials Project"}, {"formula": "Ag5S2Cl", "space_group": "Pna2_1", "share_of_atoms": 0.083, "formation_energy_eV_per_atom": -0.257, "structure_is_by_analogy": true}, {"formula": "CH4", "space_group": "I-43m", "share_of_atoms": 0.078, "formation_energy_eV_per_atom": -0.258, "structure_is_from": "the Materials Project"}, {"formula": "AgS2", "space_group": "Pa-3", "share_of_atoms": 0.062, "formation_energy_eV_per_atom": -0.093, "structure_is_by_analogy": true}], "energy_above_that_mixture_meV_per_atom": 170}, "measured": ["Measured at an unlisted temperature: a = 4.231 Å, b = 10.732 Å, c = 18.842 Å and β = 91.70° (Wang et al., Crystal Growth & Design, 2007; COD 4504446). The relaxed volume is 4.3% smaller. In the measured cell, the relaxed fractional coordinates put the farthest atom 0.33 Å from its measured place.", "Measured: volume 13.36 Å³/atom (293 K, diffraction)."], "structure": {"cell": {"a": 4.169, "b": 10.313, "c": 19.041, "beta": 91.55}, "sites": [["Ag", "4e", 0.212, 0.1479, 0.4797], ["Ag", "4e", 0.2488, 0.6334, 0.5402], ["C", "4e", 0.0069, 0.6271, 0.2454], ["C", "4e", 0.027, 0.1782, 0.1317], ["C", "4e", 0.1184, 0.102, 0.1903], ["C", "4e", 0.1878, 0.7188, 0.8578], ["C", "4e", 0.3083, 0.699, 0.7924], ["N", "4e", 0.2193, 0.7241, 0.2382], ["H", "4e", 0.0516, 0.073, 0.302], ["H", "4e", 0.2632, 0.6558, 0.9006], ["H", "4e", 0.2881, 0.0235, 0.1841], ["H", "4e", 0.319, 0.7419, 0.1904], ["H", "4e", 0.4818, 0.6241, 0.7813], ["S", "4e", 0.1828, 0.1433, 0.0506], ["Cl", "4e", 0.2969, 0.5387, 0.0832], ["Cl", "4e", 0.3195, 0.1459, 0.8679]], "relaxed_in": "r²SCAN+rVV10", "before_relaxation": {"source": "a measured one from the Crystallography Open Database", "space_group": "P2_1/c", "cell": {"a": 4.231, "b": 10.732, "c": 18.842, "beta": 91.7}, "sites": [["Ag", "4e", 0.2144, 0.14, 0.4765], ["Ag", "4e", 0.2518, 0.6048, 0.5401], ["C", "4e", 0.019, 0.637, 0.2475], ["C", "4e", 0.0212, 0.1895, 0.1299], ["C", "4e", 0.102, 0.1139, 0.1874], ["C", "4e", 0.1829, 0.7104, 0.8587], ["C", "4e", 0.3, 0.6916, 0.7921], ["N", "4e", 0.2171, 0.7313, 0.2389], ["H", "4e", 0.0381, 0.0865, 0.2909], ["H", "4e", 0.239, 0.6569, 0.8958], ["H", "4e", 0.2396, 0.0473, 0.1816], ["H", "4e", 0.29, 0.748, 0.201], ["H", "4e", 0.4368, 0.6256, 0.784], ["S", "4e", 0.1739, 0.1601, 0.0468], ["Cl", "4e", 0.2983, 0.5457, 0.0847], ["Cl", "4e", 0.3302, 0.1374, 0.868]]}}, "notes_on_the_results": {"notes": ["DFT reaches this structure both by itself and after a learned potential has taken the relaxation's first steps. No distortion of lower symmetry was looked for, except any that an order of spins or orbitals brings, so the crystal may be unstable against one.", "Through its 1 S and 4 Cl, Ag1 shares edges with 4 Ag, and corners with 3 Ag (Ag–Cl/S–Ag 104 to 143°). Through its 3 S and 2 Cl, Ag2 shares edges with 6 Ag, and a corner with 1 Ag (Ag–S–Ag 143°). That count leaves out C and N.", "The strongest bonds, judged by their lengths, form layers, and the shortest contact between those is H–Cl at 2.22 Å. Between atoms other than H it is N–Cl at 3.13 Å.", "The relaxed crystal is itself among the listed phases, and the Materials Project or the COD lists a sample in its space group.", "No moments survive from a start with parallel spins.", "The band gap is indirect, from a point near k = (0.2, 0.37, −0.07) to Γ. The least direct gap lies at a point near k = (0.03, 0.29, −0.08). Here k is in the reciprocal axes of the conventional cell."]}, "run_times": {"relaxation_and_ground_state": ["The learned potential PET-MAD, first guess at the structure, which DFT may not use (64 atoms): 31 s on 4 vCPUs (AMD EPYC).", "r²SCAN+rVV10 single point, 2 runs (64 atoms, 12 k-points, spin-polarised): 13 to 15 s each on 16 vCPUs (AMD EPYC).", "r²SCAN+rVV10 relaxation, 4 runs (64 atoms): from 11 s (8 k-points, 3 steps) to 39 s (12 k-points, 12 steps) on 16 vCPUs (AMD EPYC), summing to 94 s.", "r²SCAN+rVV10 single point with band energies, 3 runs (64 atoms, 12 k-points): from 20 s (bands at 39 k-points) to 23 s (bands at 32 k-points) on 16 vCPUs (AMD EPYC), summing to 65 s.", "Together these used 52 vCPU-minutes."]}}